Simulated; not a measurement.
{"formula": "Ti3Ta2B6", "space_group": "Cmmm", "property": "Bader charges", "method": {"name": "r²SCAN, with Bader's analysis of the density", "program": "our DFT code", "known_error": "In our tests on over 100 crystals, our DFT code's and VASP's mean charges of an element differed by 0.01 e in the median, and by about 0.3 e at most, in perchlorates, where our DFT code's match a calculation with all the electrons."}, "notes": ["Sites are numbered by element in the order of the structure's list, and are given only where an element's atoms differ by 0.05 e or more.", "A Bader charge is not an oxidation state: in a salt it's usually smaller, and in an alloy it also counts how the atoms share the space.", "Our own script averages the atoms' charges, and gives any maximum of the density on a bond between two like atoms of a non-metal or metalloid to those atoms.", "Electrons between the atoms, as in an electride, count as an atom's unless the density has a maximum there.", "The values leave out spin–orbit coupling."], "structure": {"cell": {"a": 3.067, "b": 22.471, "c": 3.267}, "sites": [["Ti", "2a", 0, 0, 0], ["Ti", "4i", 0, 0.3873, 0], ["Ta", "4j", 0, 0.1926, 0.5], ["B", "4i", 0, 0.2726, 0], ["B", "4j", 0, 0.0802, 0.5], ["B", "4j", 0, 0.461, 0.5]], "relaxed_in": "r²SCAN", "starting_structure": "a calculated one from the Open Quantum Materials Database"}, "values": {"mean_charges_e": {"Ti": 1.44, "Ta": 0.97, "B": -1.05}, "charges_of_unlike_sites_e": {"Ti1": 1.54, "Ti2": 1.4, "B1": -1.17, "B2": -1.14, "B3": -0.84}, "mean_basin_volumes_Å3": {"Ti": 8.9, "Ta": 13.9, "B": 9.7}}, "ground_state": {"method": "r²SCAN", "program": "our DFT code", "energy_above_hull_meV_per_atom": 2, "magnetic_order": "none"}, "run_times": {"this_property": ["Our DFT code, r²SCAN single point with Bader charges (11 atoms, 960 k-points): 12 s on 16 vCPUs (AMD EPYC)."]}}